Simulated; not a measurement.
{"formula": "InAlP2", "space_group": "P-4m2", "property": "point defect", "of": {"defect": "P on Al's site"}, "method": {"name": "r²SCAN supercell at one k-point, searched from several starting structures in PBEsol, corrected for its size, and set against HSE06's band edges, with the energies of the states that are stable or nearly so from a larger supercell of 96 atoms", "program": "VASP 6.6.1, with our DFT code for the band edges and the permittivity, and pydefect 0.10.1 for the correction", "known_error": "This sort of defect wasn't checked systematically, but donors' levels deeper than 0.1 eV were 0.4 eV from measured ones on average, and anion vacancies' 0.6 eV; formation energies were 0.5 eV off for Schottky and Frenkel pairs, nearly all in halides, and a like calculation of neutral oxygen vacancies was 0.8 eV off; those tests had no larger supercell."}, "notes": ["Only the nearest neighbours are listed, so longer bonds may be left out.", "The remaining notes are on the crystal's structure and ground state.", "The gap in r²SCAN is typically 20 to 30% too narrow, by our tests."], "caution": "Some of these results are doubtful; see the notes after them.", "structure": {"cell": {"a": 4.017, "c": 5.693}, "sites": [["In", "1a", 0, 0, 0], ["Al", "1c", 0.5, 0.5, 0.5], ["P", "2g", 0, 0.5, 0.2725]], "relaxed_in": "r²SCAN", "starting_structure": "a calculated one, made by putting other elements into a structure from the Materials Project or the Crystallography Open Database and relaxing it with the learned potential PET-OMat"}, "values": {"host_band_gap_eV": 2.27, "stable_charges": [2, 1, 0, -1], "transition_levels": [{"charges": "+2/+1", "above_valence_band_eV": 1.0, "below_conduction_band_eV": 1.27}, {"charges": "+1/0", "above_valence_band_eV": 1.27, "below_conduction_band_eV": 1.0}, {"charges": "0/-1", "above_valence_band_eV": 1.82, "below_conduction_band_eV": 0.45}], "formation_energy_with_fermi_level_at_valence_band_top_eV": {"+2": -0.2, "+1": 0.8, "0": 2.07, "-1": 3.89, "-2": 6.21}, "formation_energy_with_fermi_level_in_mid_gap_eV": 1.93, "growth_for_these_energies": {"favours_the_defect": "most", "chemical_potentials_from_elements_at_0_K_eV": {"P": 0.0, "Al": -1.49}, "in_equilibrium_with": ["the phases into which the crystal would decompose, in its place", "elemental P", "solid InP from the Materials Project"]}, "opposite_growth": {"chemical_potentials_from_elements_at_0_K_eV": {"P": -0.76, "Al": -0.74}, "in_equilibrium_with": ["the phases into which the crystal would decompose, in its place", "elemental In", "solid AlP from the Materials Project"], "adds_to_formation_energy_eV": 1.51}, "unpaired_electrons": {"+2": 0, "+1": 1, "0": 0, "-1": 1}, "capture_of_a_carrier": {"charge_before": 0, "captures": "hole", "zero_phonon_line_eV": 1.27, "relaxation_energy_eV": 0.27, "mean_phonon_energy_meV": 36, "huang_rhys_factor": 7.5, "classical_barrier_to_nonradiative_capture_eV": 0.93, "emission_peak_if_radiative_eV": 1.0, "emission_width_at_300_K_eV": 0.3}}, "ground_state": {"method": "r²SCAN", "program": "our DFT code", "energy_above_hull_meV_per_atom": 14, "magnetic_order": "none"}, "notes_on_the_results": {"notes": ["Charges from +2 to −2 were calculated, in a supercell of 48 atoms whose images lie 10.6 Å apart. There, at one mean-value k-point, away from Γ, VASP relaxed 15 defect structures with PBEsol, and then, with r²SCAN, the best at each charge that the defect held. A relaxation stops, often at its first step in the second functional, once it is predicted to gain under 4 meV more in the first or 8 meV in the second, and that gain is counted. One that runs out of steps may have up to 50 meV left. The size correction (after Kumagai and Oba) uses a static permittivity of 10.9.", "Aligned by the mean electrostatic potential, HSE06's valence-band top lies 0.28 eV below r²SCAN's, and its conduction-band bottom 0.08 eV above r²SCAN's, whose gap is 1.92 eV with the supercell's settings. Unless it is said below, a deep level stays put while those edges move, so its depth changes by that edge's shift.", "With r²SCAN, VASP also relaxed the states that are stable or nearly so in a larger supercell, of 96 atoms whose images lie 13.9 Å apart, and corrected them likewise. That changed their energies by −0.03 eV at +2, +0.10 eV at +1, +0.14 eV at 0, +0.09 eV at −1 and +0.07 eV at −2. The results include those changes, while the structures, the relaxation that follows a capture and any other state's energy are the first cell's. Counting from the valence-band top, the first cell alone gave (+2/+1) at 0.87 eV; (+1/0) at 1.22 eV; (0/−1) at 1.88 eV. A still larger cell might move (+2/+1) by up to as much again, either way.", "At a charge of +2, it has 4 P at 2.25 Å, where Al had 4 P at 2.39 Å. At a charge of +1, with one unpaired electron and 69% of the atoms' spin on three P, it has 4 P at 2.29 to 2.35 Å, where Al had 4 P at 2.39 Å. At a charge of 0, it has 4 P at 2.32 to 2.48 Å, where Al had 4 P at 2.39 Å. At a charge of −1, with one unpaired electron and 61% of the atoms' spin on two P, it has 3 P at 2.24 to 2.38 Å, where Al had 4 P at 2.39 Å (of which 1 P is now 3.37 Å away), and lies 1.1 Å off the site.", "These energies put the crystal 14 meV per atom above its competing phases of other formulas, which is within the functional's error, so it is taken as level with them, which narrows the chemical potentials' range or fixes them.", "At a charge of 0 the defect can capture a hole from the valence-band top, which frees 1.27 eV. The atoms then move, by 2.5 amu^½ Å in mass-weighted distance, and give 0.27 eV to phonons, so the emission peaks at 1.00 eV. Of that relaxation, 0.05 eV is the correction for the cell's size, mostly for the ions' polarisation beyond it. The motion and its forces are only those within the cell. By the forces that set off that motion, the phonons' mean energy is 36 meV, and so the Huang–Rhys factor is 7.5. That makes the band 0.23 eV wide at half its height in the cold, and 0.30 eV at 300 K. The two states' parabolas cross 0.93 eV up, which is the classical barrier to capture without light. Any error in HSE06's gap passes into these energies. Stiff modes rule the phonons' mean energy, so the Huang–Rhys factor is a lower bound. In our tests in GaN, this method's emission peaks were 0.15 to 0.9 eV too low.", "With the Fermi level less than 0.10 eV above the valence-band top its energy is below zero, so it would form until it had pushed the Fermi level back.", "The remaining notes are on the crystal's structure and ground state.", "Another structure of this formula, one from Alexandria in space group I-42d, lies 14 meV per atom below the crystal."]}, "run_times": {"this_property": ["Our DFT code, r²SCAN single point (4 atoms, 96 k-points): 8 s on 4 vCPUs (Intel Xeon Platinum 8259CL).", "Our DFT code, HSE06 single point with band energies (4 atoms, 108 k-points, bands at 2 k-points): 9 s on 16 vCPUs (AMD EPYC).", "Our DFT code, r²SCAN single point with band energies (4 atoms, 245 k-points, bands at 4 k-points): 7 s on 4 vCPUs (AMD EPYC 7R43).", "Our DFT code, r²SCAN DFPT Γ-point phonons, permittivity and Born charges with their ground state (4 atoms, 150 k-points, 700-point k-mesh for the density and further k-points of its own for the field's response): 51 s on 4 vCPUs (Intel Xeon).", "pydefect, finite-size charge corrections, 21 runs: 2 to 3 s each on 4 vCPUs (AMD EPYC), summing to 43 s.", "Its runs, timed or not, include those on the perfect crystal, and any on an element, but not those behind its hull of competing phases."]}}